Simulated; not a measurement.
{"series": "Ti on Ga in GaN", "what_changes": "the dopant's concentration, and with it the shape of its ordered array", "about": "These values are gathered from the members' own records, and the series may have further members that aren't given here. A pair of members is compared in the methods that have both. The methods disagree on it if two put it in opposite orders, each by more than any stated margin, and it's otherwise too close to tell if one is within that margin. Signs are counted likewise. A percentage is null where the mean size is within the margin. Agreement between methods doesn't show that they're right.", "quantities": [{"quantity": "free electrons for each dopant, with holes negative", "methods_and_checks": ["Plane-wave PAW calculations in VASP 6.6.1 (our patched build) of ordered supercells with the undoped lattice, on r²SCAN's structures (with rVV10 in a layered host), with no spin–orbit coupling. Our own script unfolds their bands onto the host's."], "members": [{"member": "1.39% of the Ga sites (6.1×10²⁰ cm⁻³)", "note": "It lowers its site's symmetry to the point group m. Another site or form lies close, and the other methods might prefer it. In r²SCAN, TASK and LAK it has a moment. In r²SCAN, TASK and LAK its own states pin the Fermi level, so its carriers are a rough estimate, which is very sensitive to its bonds and the k-mesh.", "r²SCAN": 0.29, "TASK": 0.12, "LAK": 0.12}, {"member": "2.78% of the Ga sites (1.2×10²¹ cm⁻³)", "note": "It lowers its site's symmetry to the point group m. Another site or form lies close, and the other methods might prefer it. In HSE06, r²SCAN, TASK and LAK it has a moment. In r²SCAN, TASK and LAK its own states pin the Fermi level, so its carriers are a rough estimate, which is very sensitive to its bonds and the k-mesh. In HSE06 other states lie between the host's edges, so the cell's own gap is narrower.", "HSE06": 0.0, "r²SCAN": 0.16, "TASK": 0.06, "LAK": 0.06}, {"member": "6.25% of the Ga sites (2.7×10²¹ cm⁻³)", "note": "It lowers its site's symmetry to the point group m. Another site or form lies close, and the other methods might prefer it. In HSE06, r²SCAN, TASK and LAK it has a moment. In r²SCAN, TASK and LAK its own states pin the Fermi level, so its carriers are a rough estimate, which is very sensitive to its bonds and the k-mesh. In HSE06 other states lie between the host's edges, so the cell's own gap is narrower.", "HSE06": 0.0, "r²SCAN": 0.1, "TASK": 0.06, "LAK": 0.06}], "agreement": {"margin": 0.15, "all methods": {"on_each_member's_sign": {"agree": 0, "disagree": 0, "too_close_to_tell": 3}, "on_each_pair's_order": {"agree": 0, "disagree": 0, "too_close_to_tell": 3}}, "TASK against r²SCAN": {"on_each_member's_sign": {"agree": 0, "disagree": 0, "too_close_to_tell": 3}, "on_each_pair's_order": {"agree": 0, "disagree": 0, "too_close_to_tell": 3}, "mean_difference": -0.103, "mean_absolute_difference_as_percent_of_the_mean_size": 56.4, "mean_absolute_difference_in_changes_between_members_as_percent_of_their_mean_size": null}, "LAK against r²SCAN": {"on_each_member's_sign": {"agree": 0, "disagree": 0, "too_close_to_tell": 3}, "on_each_pair's_order": {"agree": 0, "disagree": 0, "too_close_to_tell": 3}, "mean_difference": -0.103, "mean_absolute_difference_as_percent_of_the_mean_size": 56.4, "mean_absolute_difference_in_changes_between_members_as_percent_of_their_mean_size": null}, "HSE06 against r²SCAN": {"on_each_member's_sign": {"agree": 0, "disagree": 0, "too_close_to_tell": 2}, "on_each_pair's_order": {"agree": 0, "disagree": 0, "too_close_to_tell": 1}, "mean_difference": -0.13, "mean_absolute_difference_as_percent_of_the_mean_size": null, "mean_absolute_difference_in_changes_between_members_as_percent_of_their_mean_size": null}}}, {"quantity": "the gap between the cell's own filled and empty bands, at the undoped lattice, in eV", "methods_and_checks": ["Plane-wave PAW calculations in VASP 6.6.1 (our patched build) of ordered supercells with the undoped lattice, on r²SCAN's structures (with rVV10 in a layered host), with no spin–orbit coupling. Our own script unfolds their bands onto the host's. It's over the k-points that were run, and counts the dopant's own bands. It's negative where they overlap, and isn't given where the carriers are clearly free or a band is partly filled. "], "members": [{"member": "1.39% of the Ga sites (6.1×10²⁰ cm⁻³)", "note": "It lowers its site's symmetry to the point group m. Another site or form lies close, and the other methods might prefer it. In r²SCAN, TASK and LAK it has a moment. In r²SCAN, TASK and LAK its own states pin the Fermi level, so its carriers are a rough estimate, which is very sensitive to its bonds and the k-mesh."}, {"member": "2.78% of the Ga sites (1.2×10²¹ cm⁻³)", "note": "It lowers its site's symmetry to the point group m. Another site or form lies close, and the other methods might prefer it. In HSE06, r²SCAN, TASK and LAK it has a moment. In r²SCAN, TASK and LAK its own states pin the Fermi level, so its carriers are a rough estimate, which is very sensitive to its bonds and the k-mesh. In HSE06 other states lie between the host's edges, so the cell's own gap is narrower.", "HSE06": 0.757}, {"member": "6.25% of the Ga sites (2.7×10²¹ cm⁻³)", "note": "It lowers its site's symmetry to the point group m. Another site or form lies close, and the other methods might prefer it. In HSE06, r²SCAN, TASK and LAK it has a moment. In r²SCAN, TASK and LAK its own states pin the Fermi level, so its carriers are a rough estimate, which is very sensitive to its bonds and the k-mesh. In HSE06 other states lie between the host's edges, so the cell's own gap is narrower.", "HSE06": 0.567}]}, {"quantity": "the change in the gap between the host's band edges, at the undoped lattice, in eV", "methods_and_checks": ["Plane-wave PAW calculations in VASP 6.6.1 (our patched build) of ordered supercells with the undoped lattice, on r²SCAN's structures (with rVV10 in a layered host), with no spin–orbit coupling. Our own script unfolds their bands onto the host's. None of these functionals has the carriers' dynamical screening, which narrows a real doped crystal's gap, and only the hybrid has part of their exchange. The gap's narrowing by carriers missed our check: for Si in β-Ga₂O₃ and Zn in GaAs, HSE06 gave only about 12% of that inferred from measurements, and the meta-GGAs about 5%. For 11 isovalent dopants in tetrahedral hosts and In₂O₃, HSE06's change of gap, with the lattice free, always had the measured sign, and a median error of 0.02 eV, or 18% (15 to 34% in the meta-GGAs). It missed our check on the differences between one host's dopants. The array's shape matters. For 147 dopants in two shapes of cell, scaled to one concentration, r²SCAN's change of gap differed by a median of 0.012 eV (28% of it), and for one in ten by over 0.04 eV, or more than its own size. The edges are the host's own, at Γ and at Γ, and each is the mean of any states that the dopant splits, at one k-point of the cell. Its own states, a split-off one or another valley may lie further into the gap."], "members": [{"member": "1.39% of the Ga sites (6.1×10²⁰ cm⁻³)", "note": "It lowers its site's symmetry to the point group m. Another site or form lies close, and the other methods might prefer it. In r²SCAN, TASK and LAK it has a moment. In r²SCAN, TASK and LAK its own states pin the Fermi level, so its carriers are a rough estimate, which is very sensitive to its bonds and the k-mesh.", "r²SCAN": 0.061, "TASK": 0.059, "LAK": 0.061}, {"member": "2.78% of the Ga sites (1.2×10²¹ cm⁻³)", "note": "It lowers its site's symmetry to the point group m. Another site or form lies close, and the other methods might prefer it. In HSE06, r²SCAN, TASK and LAK it has a moment. In r²SCAN, TASK and LAK its own states pin the Fermi level, so its carriers are a rough estimate, which is very sensitive to its bonds and the k-mesh. In HSE06 other states lie between the host's edges, so the cell's own gap is narrower.", "HSE06": 0.115, "r²SCAN": 0.111, "TASK": 0.114, "LAK": 0.111}, {"member": "6.25% of the Ga sites (2.7×10²¹ cm⁻³)", "note": "It lowers its site's symmetry to the point group m. Another site or form lies close, and the other methods might prefer it. In HSE06, r²SCAN, TASK and LAK it has a moment. In r²SCAN, TASK and LAK its own states pin the Fermi level, so its carriers are a rough estimate, which is very sensitive to its bonds and the k-mesh. In HSE06 other states lie between the host's edges, so the cell's own gap is narrower.", "HSE06": 0.216, "r²SCAN": 0.198, "TASK": 0.211, "LAK": 0.207}], "agreement": {"margin": 0.01, "all methods": {"on_each_member's_sign": {"agree": 3, "disagree": 0}, "on_each_pair's_order": {"agree": 3, "disagree": 0}}, "TASK against r²SCAN": {"on_each_member's_sign": {"agree": 3, "disagree": 0}, "on_each_pair's_order": {"agree": 3, "disagree": 0}, "mean_difference": 0.00467, "mean_absolute_difference_as_percent_of_the_mean_size": 4.9, "mean_absolute_difference_in_changes_between_members_as_percent_of_their_mean_size": 10.9}, "LAK against r²SCAN": {"on_each_member's_sign": {"agree": 3, "disagree": 0}, "on_each_pair's_order": {"agree": 3, "disagree": 0}, "mean_difference": 0.003, "mean_absolute_difference_as_percent_of_the_mean_size": 2.4, "mean_absolute_difference_in_changes_between_members_as_percent_of_their_mean_size": 6.6}, "HSE06 against r²SCAN": {"on_each_member's_sign": {"agree": 2, "disagree": 0}, "on_each_pair's_order": {"agree": 1, "disagree": 0}, "mean_difference": 0.011, "mean_absolute_difference_as_percent_of_the_mean_size": 7.1, "mean_absolute_difference_in_changes_between_members_as_percent_of_their_mean_size": 16.1}}}, {"quantity": "the change in the gap once the lattice is free, in eV", "methods_and_checks": ["Plane-wave PAW calculations in VASP 6.6.1 (our patched build) of ordered supercells with the undoped lattice, on r²SCAN's structures (with rVV10 in a layered host), with no spin–orbit coupling. Our own script unfolds their bands onto the host's. None of these functionals has the carriers' dynamical screening, which narrows a real doped crystal's gap, and only the hybrid has part of their exchange. The gap's narrowing by carriers missed our check: for Si in β-Ga₂O₃ and Zn in GaAs, HSE06 gave only about 12% of that inferred from measurements, and the meta-GGAs about 5%. For 11 isovalent dopants in tetrahedral hosts and In₂O₃, HSE06's change of gap, with the lattice free, always had the measured sign, and a median error of 0.02 eV, or 18% (15 to 34% in the meta-GGAs). It missed our check on the differences between one host's dopants. The array's shape matters. For 147 dopants in two shapes of cell, scaled to one concentration, r²SCAN's change of gap differed by a median of 0.012 eV (28% of it), and for one in ten by over 0.04 eV, or more than its own size. The edges are the host's own, at Γ and at Γ, and each is the mean of any states that the dopant splits, at one k-point of the cell. Its own states, a split-off one or another valley may lie further into the gap. To that is added the undoped host's change of gap, in r²SCAN, under the strain that would free the doped cell."], "members": [{"member": "1.39% of the Ga sites (6.1×10²⁰ cm⁻³)", "note": "It lowers its site's symmetry to the point group m. Another site or form lies close, and the other methods might prefer it. In r²SCAN, TASK and LAK it has a moment. In r²SCAN, TASK and LAK its own states pin the Fermi level, so its carriers are a rough estimate, which is very sensitive to its bonds and the k-mesh.", "r²SCAN": 0.046, "TASK": 0.043, "LAK": 0.045}, {"member": "2.78% of the Ga sites (1.2×10²¹ cm⁻³)", "note": "It lowers its site's symmetry to the point group m. Another site or form lies close, and the other methods might prefer it. In HSE06, r²SCAN, TASK and LAK it has a moment. In r²SCAN, TASK and LAK its own states pin the Fermi level, so its carriers are a rough estimate, which is very sensitive to its bonds and the k-mesh. In HSE06 other states lie between the host's edges, so the cell's own gap is narrower.", "HSE06": 0.087, "r²SCAN": 0.083, "TASK": 0.087, "LAK": 0.084}, {"member": "6.25% of the Ga sites (2.7×10²¹ cm⁻³)", "note": "It lowers its site's symmetry to the point group m. Another site or form lies close, and the other methods might prefer it. In HSE06, r²SCAN, TASK and LAK it has a moment. In r²SCAN, TASK and LAK its own states pin the Fermi level, so its carriers are a rough estimate, which is very sensitive to its bonds and the k-mesh. In HSE06 other states lie between the host's edges, so the cell's own gap is narrower.", "HSE06": 0.151, "r²SCAN": 0.133, "TASK": 0.145, "LAK": 0.142}], "agreement": {"margin": 0.01, "all methods": {"on_each_member's_sign": {"agree": 3, "disagree": 0}, "on_each_pair's_order": {"agree": 3, "disagree": 0}}, "TASK against r²SCAN": {"on_each_member's_sign": {"agree": 3, "disagree": 0}, "on_each_pair's_order": {"agree": 3, "disagree": 0}, "mean_difference": 0.00433, "mean_absolute_difference_as_percent_of_the_mean_size": 7.3, "mean_absolute_difference_in_changes_between_members_as_percent_of_their_mean_size": 17.2}, "LAK against r²SCAN": {"on_each_member's_sign": {"agree": 3, "disagree": 0}, "on_each_pair's_order": {"agree": 3, "disagree": 0}, "mean_difference": 0.003, "mean_absolute_difference_as_percent_of_the_mean_size": 4.2, "mean_absolute_difference_in_changes_between_members_as_percent_of_their_mean_size": 11.5}, "HSE06 against r²SCAN": {"on_each_member's_sign": {"agree": 2, "disagree": 0}, "on_each_pair's_order": {"agree": 1, "disagree": 0}, "mean_difference": 0.011, "mean_absolute_difference_as_percent_of_the_mean_size": 10.2, "mean_absolute_difference_in_changes_between_members_as_percent_of_their_mean_size": 28.0}}}, {"quantity": "the Fermi level's depth into the conduction band, in eV", "methods_and_checks": ["Plane-wave PAW calculations in VASP 6.6.1 (our patched build) of ordered supercells with the undoped lattice, on r²SCAN's structures (with rVV10 in a layered host), with no spin–orbit coupling. Our own script unfolds their bands onto the host's. The rise of the absorption edge, or of the Fermi level over the valence edge, missed our check: for 10 donors in oxides and GaN, HSE06's was always above the measured one, by a median of 0.24 eV, or 82%, and the meta-GGAs' by 0.23 to 0.29 eV. It had the right order in 39 of the 41 pairs of one lab's samples that differ by over 0.05 eV. Between two shapes of cell, for 120 donors and acceptors in r²SCAN, the dopant's effect on the Fermi level differed by a median of 0.006 eV (2% of its depth), and for one in ten by over 0.04 eV (9%). Its effect on the mass differed by under 4% of the mass for nine in ten."], "members": [{"member": "1.39% of the Ga sites (6.1×10²⁰ cm⁻³)", "note": "It lowers its site's symmetry to the point group m. Another site or form lies close, and the other methods might prefer it. In r²SCAN, TASK and LAK it has a moment. In r²SCAN, TASK and LAK its own states pin the Fermi level, so its carriers are a rough estimate, which is very sensitive to its bonds and the k-mesh.", "r²SCAN": 0.494, "TASK": 0.279, "LAK": 0.277}, {"member": "2.78% of the Ga sites (1.2×10²¹ cm⁻³)", "note": "It lowers its site's symmetry to the point group m. Another site or form lies close, and the other methods might prefer it. In HSE06, r²SCAN, TASK and LAK it has a moment. In r²SCAN, TASK and LAK its own states pin the Fermi level, so its carriers are a rough estimate, which is very sensitive to its bonds and the k-mesh. In HSE06 other states lie between the host's edges, so the cell's own gap is narrower.", "r²SCAN": 0.512, "TASK": 0.275, "LAK": 0.275}, {"member": "6.25% of the Ga sites (2.7×10²¹ cm⁻³)", "note": "It lowers its site's symmetry to the point group m. Another site or form lies close, and the other methods might prefer it. In HSE06, r²SCAN, TASK and LAK it has a moment. In r²SCAN, TASK and LAK its own states pin the Fermi level, so its carriers are a rough estimate, which is very sensitive to its bonds and the k-mesh. In HSE06 other states lie between the host's edges, so the cell's own gap is narrower.", "r²SCAN": 0.644, "TASK": 0.462, "LAK": 0.459}], "agreement": {"margin": 0.03, "all methods": {"on_each_member's_sign": {"agree": 3, "disagree": 0}, "on_each_pair's_order": {"agree": 2, "disagree": 0, "too_close_to_tell": 1}}, "TASK against r²SCAN": {"on_each_member's_sign": {"agree": 3, "disagree": 0}, "on_each_pair's_order": {"agree": 2, "disagree": 0, "too_close_to_tell": 1}, "mean_difference": -0.211, "mean_absolute_difference_as_percent_of_the_mean_size": 38.4, "mean_absolute_difference_in_changes_between_members_as_percent_of_their_mean_size": 36.7}, "LAK against r²SCAN": {"on_each_member's_sign": {"agree": 3, "disagree": 0}, "on_each_pair's_order": {"agree": 2, "disagree": 0, "too_close_to_tell": 1}, "mean_difference": -0.213, "mean_absolute_difference_as_percent_of_the_mean_size": 38.7, "mean_absolute_difference_in_changes_between_members_as_percent_of_their_mean_size": 34.7}}}, {"quantity": "the rise of the vertical absorption edge with electrons, at the undoped lattice, in eV", "methods_and_checks": ["Plane-wave PAW calculations in VASP 6.6.1 (our patched build) of ordered supercells with the undoped lattice, on r²SCAN's structures (with rVV10 in a layered host), with no spin–orbit coupling. Our own script unfolds their bands onto the host's. None of these functionals has the carriers' dynamical screening, which narrows a real doped crystal's gap, and only the hybrid has part of their exchange. The rise of the absorption edge, or of the Fermi level over the valence edge, missed our check: for 10 donors in oxides and GaN, HSE06's was always above the measured one, by a median of 0.24 eV, or 82%, and the meta-GGAs' by 0.23 to 0.29 eV. It had the right order in 39 of the 41 pairs of one lab's samples that differ by over 0.05 eV."], "members": [{"member": "1.39% of the Ga sites (6.1×10²⁰ cm⁻³)", "note": "It lowers its site's symmetry to the point group m. Another site or form lies close, and the other methods might prefer it. In r²SCAN, TASK and LAK it has a moment. In r²SCAN, TASK and LAK its own states pin the Fermi level, so its carriers are a rough estimate, which is very sensitive to its bonds and the k-mesh.", "r²SCAN": 0.605, "TASK": 0.366, "LAK": 0.366}, {"member": "2.78% of the Ga sites (1.2×10²¹ cm⁻³)", "note": "It lowers its site's symmetry to the point group m. Another site or form lies close, and the other methods might prefer it. In HSE06, r²SCAN, TASK and LAK it has a moment. In r²SCAN, TASK and LAK its own states pin the Fermi level, so its carriers are a rough estimate, which is very sensitive to its bonds and the k-mesh. In HSE06 other states lie between the host's edges, so the cell's own gap is narrower.", "r²SCAN": 0.676, "TASK": 0.417, "LAK": 0.414}, {"member": "6.25% of the Ga sites (2.7×10²¹ cm⁻³)", "note": "It lowers its site's symmetry to the point group m. Another site or form lies close, and the other methods might prefer it. In HSE06, r²SCAN, TASK and LAK it has a moment. In r²SCAN, TASK and LAK its own states pin the Fermi level, so its carriers are a rough estimate, which is very sensitive to its bonds and the k-mesh. In HSE06 other states lie between the host's edges, so the cell's own gap is narrower.", "r²SCAN": 0.907, "TASK": 0.717, "LAK": 0.711}], "agreement": {"margin": 0.03, "all methods": {"on_each_member's_sign": {"agree": 3, "disagree": 0}, "on_each_pair's_order": {"agree": 3, "disagree": 0}}, "TASK against r²SCAN": {"on_each_member's_sign": {"agree": 3, "disagree": 0}, "on_each_pair's_order": {"agree": 3, "disagree": 0}, "mean_difference": -0.229, "mean_absolute_difference_as_percent_of_the_mean_size": 31.4, "mean_absolute_difference_in_changes_between_members_as_percent_of_their_mean_size": 22.8}, "LAK against r²SCAN": {"on_each_member's_sign": {"agree": 3, "disagree": 0}, "on_each_pair's_order": {"agree": 3, "disagree": 0}, "mean_difference": -0.232, "mean_absolute_difference_as_percent_of_the_mean_size": 31.9, "mean_absolute_difference_in_changes_between_members_as_percent_of_their_mean_size": 21.9}}}, {"quantity": "the lattice's mean linear strain over the dopants' density, in Å³", "methods_and_checks": ["r²SCAN in VASP 6.6.1 (our patched build): the stress of an ordered supercell, relaxed at the undoped lattice, over the host's stiffness. Against measured lattices, for 17 dopants in Si, Ge, diamond, GaAs, GaSb and two oxides, the median error in the strain over the dopants' density was 0.25 Å³, or 9%, with every sign right, which passed our check. In those oxides, Nb's in SrTiO₃ was 1% too large, and Sn's in In₂O₃ 37% too small. It has no layered host. "], "members": [{"member": "1.39% of the Ga sites (6.1×10²⁰ cm⁻³)", "note": "It lowers its site's symmetry to the point group m. Another site or form lies close, and the other methods might prefer it. In r²SCAN, TASK and LAK it has a moment. In r²SCAN, TASK and LAK its own states pin the Fermi level, so its carriers are a rough estimate, which is very sensitive to its bonds and the k-mesh.", "r²SCAN": 1.39}, {"member": "2.78% of the Ga sites (1.2×10²¹ cm⁻³)", "note": "It lowers its site's symmetry to the point group m. Another site or form lies close, and the other methods might prefer it. In HSE06, r²SCAN, TASK and LAK it has a moment. In r²SCAN, TASK and LAK its own states pin the Fermi level, so its carriers are a rough estimate, which is very sensitive to its bonds and the k-mesh. In HSE06 other states lie between the host's edges, so the cell's own gap is narrower.", "r²SCAN": 1.26}, {"member": "6.25% of the Ga sites (2.7×10²¹ cm⁻³)", "note": "It lowers its site's symmetry to the point group m. Another site or form lies close, and the other methods might prefer it. In HSE06, r²SCAN, TASK and LAK it has a moment. In r²SCAN, TASK and LAK its own states pin the Fermi level, so its carriers are a rough estimate, which is very sensitive to its bonds and the k-mesh. In HSE06 other states lie between the host's edges, so the cell's own gap is narrower.", "r²SCAN": 1.28}]}]}